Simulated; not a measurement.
{"subject": "Segregation of Sn to the coincidence interface of Ir(111) with N-terminated TiN(111)", "series": ["Guests at the coincidence interface of Ir(111) with N-terminated TiN(111), in which the guest changes", "Sn at the interfaces of Ir (fcc), in which the other material or the faces that meet changes"], "method": "Plane-wave PAW r²SCAN, at a cutoff of 570 eV, with no spin–orbit coupling, zero-point energy or entropy. The periodic cell has 184 sites and one guest for every 1.02 nm² of the interface, 10.9 Å from its images. Its size is fixed, and its second interface, whose atoms are held, is 12.8 Å away across the Ir. The learned potential PET-MAD proposed forms at the interface from 44 starts. r²SCAN relaxed 8 of those forms, mostly the likeliest to be lowest. The perfect crystal, in a cell of 108 sites, was searched likewise. The starts had the guest both on sites and in holes, and an atom that it replaces goes to the perfect crystal. A guest beside a vacancy wasn't tried, and a large one may lie lower there. Nor was it tried on the sites of the TiN or inside that, where it may lie lower. Relaxations ran to 0.015 eV/Å, looser than the program's default, on 4 k-points with a Gaussian smearing of 0.25 eV. Each energy is a single point on 25 k-points, at a smearing of 0.15 eV, with a search for lower electronic states, extrapolated to no smearing. In those the program solves a few k-points and interpolates to the rest, which isn't its default, and the search's trials take a coarser mesh. The other cells' meshes are about as dense. The other methods are such single points on r²SCAN's lowest structures, scaled to their own volume of Ir: PBEsol (480 eV, lengths × 0.9959) and RPBE (480 eV, lengths × 1.011). Neighbours are an element's atoms up to 1.25 times as far as its nearest. A segregation energy is a form's energy less that of the guest's lowest form in the perfect crystal, so a negative one means that the interface binds it. Whether the guest would dissolve or precipitate isn't tested.", "known_errors": "In our tests on 6 cases at interfaces, twice the area moved the lowest segregation energy by 0.04 eV on average (8% of the mean size, and at most 0.11 eV), and the change in the work of separation by 0.07 eV on average (8% of the mean size, and at most 0.18 eV). Harder searches on other potentials found a form over 0.05 eV lower, in the bulk or at the interface, in none of 20 random cases, and on the faces in 4 of 20. None of those tests had a compound wire or SiO2. ", "lab_check": "Too few measurements could be compared to pass or fail our segregation energies at interfaces. Against the only one, a loosely measured enthalpy at Al's interface with Al₂O₃, r²SCAN bound the guest too weakly, by 57% of the measured size.", "clean_interface": {"method": "r²SCAN", "surface_cells_of_wire_and_partner": [16, 13], "angle_between_their_shortest_lattice_vectors_deg": 13.9, "wire_strain_percent": 0, "partner_principal_strains_percent": [0.8, 0.8], "wire_thickness_A": 12.8, "partner_thickness_A": 8.9, "wire_atoms_in_a_full_layer": 16, "wire_atoms_added_at_the_interface": -3, "wires_outer_layers": [{"atoms": 13, "spacing_from_the_partners_first_layer_A": 1.87}], "pairs_across_the_interface": {"Ir-N": {"shortest_A": 1.98, "within_2.54_A": {"pairs_per_nm2": 12.7, "mean_A": 2.0}}, "Ir-Ti": {"shortest_A": 2.95, "within_3.61_A": {"pairs_per_nm2": 29.3, "mean_A": 3.27}}}, "work_of_separation_J_m2": 2.52, "parted_face": "The faces keep the interface's own arrangement or number of atoms, so they aren't both perfect.", "work_of_adhesion_against_a_perfect_face_J_m2": 1.86, "work_of_parting_one_layer_within_the_wire_J_m2": 4.74, "found_by": "learned potentials' searches over translations and the number of the wire's atoms, with the lowest forms relaxed in r²SCAN. The orientation and termination were chosen, and the interface was kept sharp."}, "in_the_perfect_crystal": [{"form": "in place of Ir", "r²SCAN": {"site_without_the_guest": {"neighbours": "12 Ir at a mean 2.72 Å", "Voronoi_volume_A3": 14.2}, "guest_to_neighbours_A": {"Ir": [2.76, 2.76, 2.76, 2.76, 2.76, 2.76, 2.76, 2.76, 2.76, 2.76, 2.76, 2.76]}, "guest_Voronoi_volume_A3": 14.9, "largest_move_of_the_host_A": 0.04, "guest_Bader_charge_e": 1.2}}], "at_the_interface": [{"form": "in place of Ir, 0.9 Å from the plane", "such_places_per_nm2": 0.98, "r²SCAN": {"site_without_the_guest": {"neighbours": "1 N at a mean 2.04 Å and 6 Ir at a mean 2.70 Å", "Voronoi_volume_A3": 15.8}, "guest_to_neighbours_A": {"N": [2.1], "Ir": [2.55, 2.73, 2.8, 2.9, 2.92, 2.98]}, "guest_Voronoi_volume_A3": 18.1, "largest_move_of_the_host_A": 0.21, "guest_Bader_charge_e": 1.27, "segregation_energy_eV": -1.42}}, {"form": "in place of Ir, 0.9 Å from the plane", "such_places_per_nm2": 0.98, "r²SCAN": {"site_without_the_guest": {"neighbours": "1 N at a mean 2.01 Å and 7 Ir at a mean 2.72 Å", "Voronoi_volume_A3": 15.1}, "guest_to_neighbours_A": {"N": [2.09], "Ir": [2.65, 2.7, 2.73, 2.77, 2.83, 2.86, 3.07]}, "guest_Voronoi_volume_A3": 16.4, "largest_move_of_the_host_A": 0.21, "guest_Bader_charge_e": 1.33, "segregation_energy_eV": -1.29}}, {"form": "in place of Ir, 0.9 Å from the plane", "such_places_per_nm2": 0.98, "r²SCAN": {"site_without_the_guest": {"neighbours": "1 N at a mean 1.98 Å and 7 Ir at a mean 2.71 Å", "Voronoi_volume_A3": 15.8}, "guest_to_neighbours_A": {"N": [2.07], "Ir": [2.59, 2.78, 2.79, 2.79, 2.8, 2.85, 2.88]}, "guest_Voronoi_volume_A3": 16.9, "largest_move_of_the_host_A": 0.15, "guest_Bader_charge_e": 1.34, "segregation_energy_eV": -1.27}}, {"form": "in place of Ir, 0.9 Å from the plane", "such_places_per_nm2": 0.98, "r²SCAN": {"site_without_the_guest": {"neighbours": "1 N at a mean 2.01 Å and 7 Ir at a mean 2.71 Å", "Voronoi_volume_A3": 15.0}, "guest_to_neighbours_A": {"N": [2.11], "Ir": [2.63, 2.68, 2.79, 2.81, 2.84, 2.88, 2.89]}, "guest_Voronoi_volume_A3": 16.4, "largest_move_of_the_host_A": 0.19, "guest_Bader_charge_e": 1.3, "segregation_energy_eV": -1.2}}, {"form": "in place of Ir, 0.9 Å from the plane", "such_places_per_nm2": 0.98, "r²SCAN": {"site_without_the_guest": {"neighbours": "1 N at a mean 2.02 Å and 7 Ir at a mean 2.71 Å", "Voronoi_volume_A3": 14.9}, "guest_to_neighbours_A": {"N": [2.11], "Ir": [2.63, 2.66, 2.81, 2.81, 2.84, 2.87, 2.97]}, "guest_Voronoi_volume_A3": 16.4, "largest_move_of_the_host_A": 0.2, "guest_Bader_charge_e": 1.3, "segregation_energy_eV": -1.18}}, {"form": "in place of Ir, 0.9 Å from the plane", "such_places_per_nm2": 0.98, "r²SCAN": {"site_without_the_guest": {"neighbours": "1 N at a mean 2.00 Å and 7 Ir at a mean 2.71 Å", "Voronoi_volume_A3": 15.2}, "guest_to_neighbours_A": {"N": [2.09], "Ir": [2.67, 2.71, 2.72, 2.78, 2.84, 2.84, 2.91]}, "guest_Voronoi_volume_A3": 16.3, "largest_move_of_the_host_A": 0.21, "guest_Bader_charge_e": 1.3, "segregation_energy_eV": -1.15}}, {"form": "in place of Ir, 3.1 Å from the plane (the roomiest site)", "such_places_per_nm2": 0.98, "r²SCAN": {"site_without_the_guest": {"neighbours": "10 Ir at a mean 2.68 Å", "Voronoi_volume_A3": 15.8}, "guest_off_that_site_A": 0.42, "guest_to_neighbours_A": {"Ir": [2.53, 2.65, 2.71, 2.73, 2.81, 2.84, 2.91, 2.99, 3.07, 3.07]}, "guest_Voronoi_volume_A3": 18.5, "largest_move_of_the_host_A": 0.28, "guest_Bader_charge_e": 1.11, "segregation_energy_eV": -0.89}}, {"form": "in place of Ir, 0.9 Å from the plane (the tightest site)", "such_places_per_nm2": 0.98, "r²SCAN": {"site_without_the_guest": {"neighbours": "1 N at a mean 1.98 Å and 9 Ir at a mean 2.73 Å", "Voronoi_volume_A3": 13.6}, "guest_to_neighbours_A": {"N": [2.08], "Ir": [2.72, 2.77, 2.78, 2.78, 2.78, 2.78, 2.81, 2.81, 2.85]}, "guest_Voronoi_volume_A3": 14.6, "largest_move_of_the_host_A": 0.14, "guest_Bader_charge_e": 1.31, "segregation_energy_eV": -0.51}}], "lowest_form": {"segregation_energy_eV": {"r²SCAN": -1.42, "PBEsol": -1.56, "RPBE": -1.43}, "agreement": "The methods agree on the sign. In r²SCAN, PBEsol and RPBE the interface binds the guest. They span 0.14 eV, or 9% of the largest."}, "cohesion": {"method": "The cell is parted between its two materials by 13 Å of vacuum, with a dipole correction, and relaxed. The change in the work of separation is the guest's energy on the faces less that in its lowest form at the interface (Rice and Wang's measure), so a positive one strengthens it and a negative one embrittles it. This is ideal brittle parting, with no plasticity, and it matters only as far as the guest gathers there. r²SCAN relaxed 8 of the potential's forms on the faces. Some places that would also draw an added Ir atom out of the perfect crystal aren't counted for an added guest. The two materials stay joined at the cell's second interface.", "lab_check": "This sort missed its lab check, of the sign of a guest's effect on adhesion. With the guest in the lowest form that counted on either face, r²SCAN (in some cases r²SCAN+rVV10) had the right sign in 12 of 13 cases where it lowers a measured adhesion, and in 6 of 11 where it raises one (3 of 11 before we found values on oxides' faces unsound, and stopped counting them). With the guest kept on the wire's face those were 9 of 13 and 9 of 11. Most of the measurements are loose, and a bare face can be far more reactive than a real one.", "with_the_guest_on_the_face_of_the_wire": {"form": "in place of Ir, 0.3 Å beyond the outermost plane of the face of Ir", "r²SCAN": {"site_without_the_guest": {"neighbours": "7 Ir at a mean 2.68 Å"}, "guest_off_that_site_A": 0.34, "guest_to_neighbours_A": {"Ir": [2.78, 2.83, 2.87, 2.88, 2.91, 2.92, 2.93]}, "largest_move_of_the_host_A": 0.16, "guest_Bader_charge_e": 0.7, "change_in_work_function_eV": -0.08, "segregation_energy_eV": -2.83}, "change_in_work_of_separation_eV_per_guest": {"r²SCAN": -1.41, "PBEsol": -1.42, "RPBE": -1.28}, "at_this_coverage": {"r²SCAN": {"J_m2": -0.22, "percent_of_the_clean_work": -8.8}}, "agreement": "The methods agree on the sign. In r²SCAN, PBEsol and RPBE it lowers the work of separation of the interface. They span 0.14 eV, or 10% of the largest."}, "with_the_guest_on_the_face_of_the_other_material": {"form": "added, 1.6 Å beyond the outermost plane of the face of TiN", "r²SCAN": {"guest_to_neighbours_A": {"N": [2.25, 2.26, 2.27], "Ti": [3.06, 3.06, 3.07]}, "largest_move_of_the_host_A": 0.17, "guest_Bader_charge_e": 1.3, "change_in_work_function_eV": -1.26, "segregation_energy_eV": -2.11}, "change_in_work_of_separation_eV_per_guest": {"r²SCAN": -0.69, "PBEsol": -0.96, "RPBE": -0.63}, "at_this_coverage": {"r²SCAN": {"J_m2": -0.11, "percent_of_the_clean_work": -4.3}}, "agreement": "The methods agree on the sign. In r²SCAN, PBEsol and RPBE it lowers the work of this parting, which isn't the easiest. They span 0.33 eV, or 34% of the largest."}}, "structure": {"about": "The lowest form at the interface, relaxed in r²SCAN, in Å, from the guest outwards. The interface is normal to z.", "cell": [[10.875, 0.0, 0.0], [-5.437, 9.418, 0.0], [0.025, 1.084, 21.751]], "atoms": "Sn 0.00 0.00 0.00; N 0.81 0.38 1.90; Ir 0.95 0.48 -2.32; Ir 0.63 -2.66 -0.02; Ir -1.71 2.21 -0.04; N -2.11 -0.32 1.88; Ir -2.88 -0.31 -0.03; Ir -1.77 0.51 -2.26; Ir -0.49 -1.90 -2.25; N 0.06 -2.50 1.91; Ti -0.86 0.85 2.91; Ti 1.35 -1.32 2.76; N -1.27 2.50 1.89; Ir -2.15 -2.86 -0.01; Ir -0.40 2.85 -2.19; Ir 2.21 -1.87 -2.19; Ti 2.06 1.66 2.74; Ti -1.65 -2.03 2.78; N 2.98 -1.81 1.81; N 1.70 3.33 1.79; Ir 3.77 1.82 -0.03; Ir 2.30 2.74 -2.20; Ir 3.44 -2.49 -0.03; N -0.43 -0.82 4.15; Ir 3.64 0.42 -2.18; Ir -3.18 -1.89 -2.19; N 3.74 1.18 1.85; Ir 2.15 4.09 -0.02; N 0.44 2.09 4.12; Ir -0.44 1.26 -4.45; Ti 0.00 3.76 2.75; Ir 0.90 -1.12 -4.44; N -2.92 -3.18 1.81; Ir -0.44 4.67 -0.03; Ti -3.79 0.13 2.79; Ir -3.15 2.85 -2.20; N 2.53 -0.10 4.12; Ir -4.41 1.98 -0.03; Ir 0.86 -4.24 -2.19; Ir -1.81 -1.11 -4.42; Ir -4.48 0.43 -2.18; N -4.22 1.86 1.95; Ti 4.18 -0.53 2.75; Ti -2.92 3.01 2.83; N -2.52 1.36 4.17; Ti 0.48 -4.19 2.82; Ir -1.85 -4.28 -2.19; Ir 2.30 1.25 -4.45; Ir 5.24 -0.53 -0.02; N 1.69 -2.99 4.14; Ti 0.87 0.39 5.31; Ir -3.22 4.49 -0.04; N -3.35 -1.53 4.12; Ir -3.15 1.25 -4.42; Ti 3.41 -3.49 2.81; Ir -0.46 -3.47 -4.42; N -1.26 -3.71 4.15; Ti -2.13 -0.33 5.33; Ir 4.97 -1.92 -2.19; Ir 0.93 3.59 -4.41; Ir 3.62 -1.12 -4.41; Ti -0.01 -2.50 5.31; Ir 3.61 -4.21 -2.19; Ir -1.79 3.61 -4.41; N 3.34 2.81 4.15; Ir 2.26 -3.46 -4.41; Ti -1.21 2.59 5.34; N -3.30 4.70 1.94; N -1.65 4.25 4.14; N 5.83 -1.07 1.81; Ti 2.95 -1.83 5.31; Ir -4.53 -1.12 -4.41; Ir -3.17 -3.47 -4.42; Ti 1.68 3.31 5.32; N 4.61 -2.27 4.12; N -0.82 0.88 6.49; Ti 3.77 1.10 5.34; Ir -0.46 -0.32 -6.64; N 5.07 -3.97 1.80; N 1.26 -1.31 6.48; Ir -5.86 2.78 -2.19; N -5.44 0.63 4.15; Ti -2.96 -3.21 5.33; Ti -5.88 2.36 2.85; N -1.69 -2.02 6.49; Ir 0.93 2.04 -6.64; Ir 2.28 -0.33 -6.63; N 2.10 1.59 6.51; Ti -4.18 1.85 5.36; N -4.60 3.54 4.18; Ir -1.80 2.04 -6.65; Ir 0.91 -2.68 -6.64; Ir -4.52 3.60 -4.43; Ir -5.99 4.29 -0.03; Ir -3.18 -0.33 -6.65; Ir -1.81 -2.67 -6.65; Ti 6.28 -2.73 2.83; Ir -5.87 1.23 -4.39; Ir 4.99 -3.46 -4.41; N -3.77 0.16 6.53; N 0.01 3.78 6.54; N -6.24 4.05 1.93; N 0.41 -4.20 6.52; N 4.19 -0.59 6.53; N -2.91 3.06 6.54; Ir 3.65 2.03 -6.64; Ti -0.42 -0.80 7.80; Ti -3.32 4.73 5.36; Ir 6.36 -4.25 -2.20; Ti 5.82 -1.07 5.33; Ir 3.63 -2.68 -6.65; Ti 0.46 2.04 7.84; N 3.36 -3.48 6.54; Ti 2.54 -0.19 7.82; Ir -4.52 2.02 -6.60; Ir 4.99 -0.34 -6.63; Ir -0.44 -5.03 -6.61; Ti 5.04 -3.97 5.33; Ti -2.45 1.44 7.85; N 2.91 4.50 6.53; Ti 1.61 -3.00 7.86; Ir 2.29 -5.03 -6.62; Ti -3.34 -1.49 7.86; N 0.87 0.32 8.72; Ti -1.36 -3.69 7.84; Ir 0.89 0.48 -8.86; N -2.04 -0.27 8.73; Ti 3.33 2.72 7.91; N 6.70 -4.43 4.11; Ir -1.82 0.43 -8.86; N -0.08 -2.49 8.73; Ir -0.44 -1.89 -8.87; Ti -1.67 4.28 7.84; N -5.86 2.33 6.56; Ti -6.29 4.03 5.36; Ir -7.23 3.59 -4.42; N -1.16 2.58 8.79; Ir -0.45 2.80 -8.83; Ir 2.25 -1.86 -8.86; Ti 1.23 4.95 7.84; Ti 4.62 -2.29 7.83; N 2.90 -1.86 8.78; N 6.27 -2.75 6.54; Ir 3.60 0.49 -8.82; N 1.69 3.24 8.84; Ti -7.95 4.54 2.80; Ir 6.35 -2.69 -6.64; Ti -5.38 0.65 7.91; Ir 2.29 2.85 -8.86; Ir -3.16 -1.92 -8.86; N 3.77 0.99 8.80; Ir 5.01 -5.03 -6.64; Ir -3.13 2.80 -8.86; N -2.99 -3.16 8.79; Ir 0.95 -4.24 -8.85; Ti -4.67 3.58 7.93; N -4.09 1.91 8.81; Ir -4.53 0.42 -8.82; Ir -1.75 -4.25 -8.86; Ir 4.96 -1.91 -8.86; Ir 3.63 -4.24 -8.83; N -3.39 4.74 8.84; N 5.87 -1.03 8.85; Ir 0.91 0.04 10.71; Ir -1.82 -0.08 10.71; Ir -5.83 2.83 -8.82; Ir -0.54 2.34 10.70; Ir -0.34 -2.39 10.71; N 5.01 -3.96 9.01; Ir 2.24 2.46 10.68; Ir 2.37 -2.28 10.70; Ir 3.60 0.14 10.70; Ir 7.73 -5.03 -6.65; Ir -3.25 2.20 10.70; Ir -3.08 -2.49 10.70; Ir -4.57 -0.14 10.68; N -6.39 4.06 8.81; Ir 6.37 -4.25 -8.84; Ir 0.93 4.70 10.75; Ir -1.74 4.69 10.75; Ir 5.02 -2.40 10.74; Ir -4.34 4.68 10.68; Ir -5.85 2.33 10.86; Ir -7.04 4.65 10.70"}, "run_times": ["relaxations with the learned potential PET-MAD, which propose the guest's sites, 3 runs (108 to 184 atoms): 146 to 182 s each on 16 vCPUs (AMD EPYC, Intel Xeon).", "r²SCAN relaxation, 4 runs (108 to 109 atoms): 135 to 629 s each on 8 vCPUs (AMD EPYC, Intel Xeon).", "r²SCAN single point, with a search for lower electronic states, in the DFT code, 2 runs (108 to 184 atoms): 302 to 1,855 s each on 16 vCPUs (AMD EPYC).", "r²SCAN single point, with a search for lower electronic states, in the DFT code, 2 runs (108 to 184 atoms): 38 to 96 s each on one H200.", "PBEsol stresses of the perfect crystal, for its lattice, in the DFT code (1 atoms): 5 s on 16 vCPUs (AMD EPYC).", "PBEsol single point, with a search for lower electronic states, in the DFT code (108 atoms): 130 s on 16 vCPUs (Intel Xeon).", "PBEsol single point, with a search for lower electronic states, in the DFT code, 3 runs (108 to 184 atoms): 21 to 62 s each on one H200.", "RPBE stresses of the perfect crystal, for its lattice, in the DFT code (1 atoms): 5 s on 16 vCPUs (AMD EPYC).", "RPBE single point, with a search for lower electronic states, in the DFT code (108 atoms): 178 s on 16 vCPUs (AMD EPYC).", "RPBE single point, with a search for lower electronic states, in the DFT code, 3 runs (108 to 184 atoms): 22 to 40 s each on one H200.", "r²SCAN relaxation, 11 runs (184 atoms): 386 to 1,162 s each on 16 vCPUs (AMD EPYC, Intel Xeon, Intel Xeon 6975P-C, Intel Xeon Platinum 8375C).", "r²SCAN single point, with a search for lower electronic states, in the DFT code, 11 runs (184 to 185 atoms): 54 to 141 s each on one H100.", "PBEsol single point, with a search for lower electronic states, in the DFT code, 4 runs (184 to 185 atoms): 34 to 47 s each on one H100.", "RPBE single point, with a search for lower electronic states, in the DFT code, 4 runs (184 to 185 atoms): 43 to 46 s each on one H100.", "r²SCAN relaxation, 9 runs (184 to 185 atoms): 23 to 34 s each on one H100."]}